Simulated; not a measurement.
{"formula": "Tl2YAcSe4", "space_group": "P2/m", "property": "band gap", "method": {"name": "HSE06, without phonons or spin–orbit coupling, but for the values that name the coupling", "program": "dft", "known_error": "In our tests on 150 semiconductors to which it gave 1 to 4 eV, HSE06 missed the measured gap by 0.3 eV on average, and was up to about 1 eV too narrow in ionic ones."}, "notes": ["The change that spin–orbit coupling makes to the gap is from HSE06 made self-consistent with it.", "In our tests on 16 gaps under 4 eV, HSE06 with the coupling was 0.2 eV narrower than measured on average, and it can be 1 eV narrower in an ionic crystal.", "Coordinates of k are in the reciprocal axes of the conventional cell."], "values": {"band_gap_eV": 1.92, "gap_type": "indirect", "valence_top_at": "zone-boundary point k = (0, 0, 0.5)", "conduction_bottom_at": "zone-boundary point k = (0.5, 0.5, −0.5)", "least_direct_gap_eV": 2.11, "least_direct_gap_at": "zone-boundary point k = (0, 0, 0.5)", "band_gap_with_spin_orbit_eV": 1.85, "least_direct_gap_with_spin_orbit_eV": 2.02}, "structure": {"cell": {"a": 7.536, "b": 4.337, "c": 8.039, "beta": 108.04}, "sites": [["Tl", "1a", 0, 0, 0], ["Tl", "1e", 0.5, 0.5, 0], ["Y", "1f", 0, 0.5, 0.5], ["Ac", "1g", 0.5, 0, 0.5], ["Se", "2m", 0.2198, 0, 0.7094], ["Se", "2n", 0.2421, 0.5, 0.2828]], "relaxed_in": "r²SCAN+rVV10", "starting_structure": "a calculated one from the Alexandria database"}, "ground_state": {"method": "r²SCAN+rVV10", "program": "dft", "energy_above_hull_meV_per_atom": 37, "band_gap_eV": 1.61, "band_gap_with_spin_orbit_eV": 1.57, "magnetic_order": "none"}, "run_times": {"this_property": ["HSE06 single point with band energies, 2 runs (8 atoms): 19 s (16 k-points, bands at 2 k-points) and 40 s (48 k-points, bands at 4 k-points) on 16 vCPUs (Intel Xeon).", "HSE06+SOC single point with band energies (8 atoms, 16 k-points, bands at 2 k-points): 7.4 min on 32 vCPUs (Intel Xeon).", "Together these used 4.2 vCPU-hours."]}}